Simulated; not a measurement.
{"series": "Scattering at NiAl(110), with an ordered layer", "what_changes": "the layer", "about": "These values are gathered from the members' own records, and the series may have further members that aren't given here. A pair of members is compared in the methods that have both. The methods disagree on it if two put it in opposite orders, each by more than any stated margin, and it's otherwise too close to tell if one is within that margin. Signs are counted likewise. A percentage is null where the mean size is within the margin. Agreement between methods doesn't show that they're right.", "quantities": [{"quantity": "drift_lost", "methods_and_checks": [{"for": ["flat and bare"], "about": "Plane-wave PAW DFT in the DFT code gave the probabilities with which the face reflects each Bloch state at the Fermi level of a half-infinite crystal into each other one. Boltzmann's equation then gave what that costs a current along the face, with the crystal's own band velocities and one mean free path for all states. Nothing is fitted. Each face is flat, and was relaxed in r²SCAN in its smallest repeat. All methods share those structures. Faces and their endings were chosen by their geometry, and not by their energies. drift_lost is 0 for a face that keeps every electron's velocity along it, and 1 for a diffuse one, and it passes 1 where electrons are turned back. One minus it is the specularity that gives a thick film the same resistivity under Fuchs' boundary condition on this crystal's own Fermi surface. That isn't the one that the free-electron formula would fit, nor the share that keeps its wavevector. The added resistivity times the thickness is for one such face on a film that is much thicker than the mean free path, and doesn't depend on that path. Both are means over the current's directions in the face, unless one is named. A point defect's cross-section is the rise in drift_lost over the flat bare face's, times the area for each defect. The atoms are frozen. Left out are roughness on scales beyond the cell, any conduction by surface states or by a covering layer itself, collisions while an electron lingers at the face, and a thin film's own quantised bands. This method missed its lab check. The main method differed from 14 measured rises in resistivity of thin single-crystal films, of 6 elemental metals, by a factor of 1.8 on average (all too low), with a guessed roughness or cover and the other face diffuse. In the one magnet it was over fourfold too low. It differed from 12 measured effects of covering or roughening a face by a factor of 2.0 on average, and on differences between one metal's covers did hardly better than predicting none. Nearly all of those measurements are from one laboratory. No compound has a firm check. Earlier calculations of scattering at faces missed too. For adsorbates in eight small cells, a cutoff of 570 eV, a thicker slab and a denser self-consistent mesh each moved drift_lost by at most 1.5%, four times the summed k-points by at most 3% (but one bare face's by 7%), and a deeper and finer relaxation by at most 6%. Cells 1.5 times as wide moved it by at most 3% for four rough faces and by +13% for an oxidised one, and raised four lone adsorbates' cross-sections by 0 to 23%. A smearing of 0.2 eV can itself change a face's reflections. Quantum wave packets, in tight-binding models fitted to DFT, were run on wide unrelaxed films 4 to 10 nm thick, with a lifetime of 15 fs. Their rise over the bulk's resistivity was the following multiple of this model's for the same finite film: 1.07 to 1.4 for rough Cu(111) and Cu(100), 1.4 to 1.6 for rough Rh(111), 1.6 to 2.4 for rough Mo(100), 0.8 to 0.9 for flat Cu(111), 1.2 to 1.3 for flat Rh(111), and 1.6 to 1.9 for flat Mo(100). On flat Cu(100) they gave a rise of 2 to 4%, where this model gives under 0.5%."}, {"for": ["an ordered layer of H, with one on each of the face's smallest repeats", "an ordered layer of O, with one on each of the face's smallest repeats"], "about": "Plane-wave PAW DFT in the DFT code gave the probabilities with which the face reflects each Bloch state at the Fermi level of a half-infinite crystal into each other one. Boltzmann's equation then gave what that costs a current along the face, with the crystal's own band velocities and one mean free path for all states. Nothing is fitted. Structures were relaxed in r²SCAN (with rVV10 under a sheet), in cells about 1 nm wide, but for steps and ordered layers. A learned potential first relaxed any defects and roughness, and annealed or melted any cover that was laid at random, which may have ordered. All methods share those structures. Faces and their endings were chosen by their geometry, and not by their energies. drift_lost is 0 for a face that keeps every electron's velocity along it, and 1 for a diffuse one, and it passes 1 where electrons are turned back. One minus it is the specularity that gives a thick film the same resistivity under Fuchs' boundary condition on this crystal's own Fermi surface. That isn't the one that the free-electron formula would fit, nor the share that keeps its wavevector. The added resistivity times the thickness is for one such face on a film that is much thicker than the mean free path, and doesn't depend on that path. Both are means over the current's directions in the face, unless one is named. A point defect's cross-section is the rise in drift_lost over the flat bare face's, times the area for each defect. The atoms are frozen. Left out are roughness on scales beyond the cell, any conduction by surface states or by a covering layer itself, collisions while an electron lingers at the face, and a thin film's own quantised bands. This method missed its lab check. The main method differed from 14 measured rises in resistivity of thin single-crystal films, of 6 elemental metals, by a factor of 1.8 on average (all too low), with a guessed roughness or cover and the other face diffuse. In the one magnet it was over fourfold too low. It differed from 12 measured effects of covering or roughening a face by a factor of 2.0 on average, and on differences between one metal's covers did hardly better than predicting none. Nearly all of those measurements are from one laboratory. No compound has a firm check. Earlier calculations of scattering at faces missed too. For adsorbates in eight small cells, a cutoff of 570 eV, a thicker slab and a denser self-consistent mesh each moved drift_lost by at most 1.5%, four times the summed k-points by at most 3% (but one bare face's by 7%), and a deeper and finer relaxation by at most 6%. Cells 1.5 times as wide moved it by at most 3% for four rough faces and by +13% for an oxidised one, and raised four lone adsorbates' cross-sections by 0 to 23%. A smearing of 0.2 eV can itself change a face's reflections. Quantum wave packets, in tight-binding models fitted to DFT, were run on wide unrelaxed films 4 to 10 nm thick, with a lifetime of 15 fs. Their rise over the bulk's resistivity was the following multiple of this model's for the same finite film: 1.07 to 1.4 for rough Cu(111) and Cu(100), 1.4 to 1.6 for rough Rh(111), 1.6 to 2.4 for rough Mo(100), 0.8 to 0.9 for flat Cu(111), 1.2 to 1.3 for flat Rh(111), and 1.6 to 1.9 for flat Mo(100). On flat Cu(100) they gave a rise of 2 to 4%, where this model gives under 0.5%."}], "members": [{"member": "flat and bare", "r²SCAN": 0.204, "PBEsol": 0.193, "LAK": 0.228}, {"member": "an ordered layer of H, with one on each of the face's smallest repeats", "note": "It has one in each 11.6 Å². The layer's amount and order were imposed, and its stability wasn't tested. The layer was given the face's own period, so it can change no wavevector along it, as one with a moiré or with disorder could.", "r²SCAN": 0.807, "PBEsol": 0.783, "LAK": 0.835}, {"member": "an ordered layer of O, with one on each of the face's smallest repeats", "note": "It has one in each 11.6 Å². The layer's amount and order were imposed, and its stability wasn't tested. The layer was given the face's own period, so it can change no wavevector along it, as one with a moiré or with disorder could.", "r²SCAN": 0.82, "PBEsol": 0.81, "LAK": 0.852}], "agreement": {"margin": 0.02, "all methods": {"on_each_member's_sign": {"agree": 3, "disagree": 0}, "on_each_pair's_order": {"agree": 2, "disagree": 0, "too_close_to_tell": 1}}, "PBEsol against r²SCAN": {"on_each_member's_sign": {"agree": 3, "disagree": 0}, "on_each_pair's_order": {"agree": 2, "disagree": 0, "too_close_to_tell": 1}, "mean_difference": -0.015, "mean_absolute_difference_as_percent_of_the_mean_size": 2.5, "mean_absolute_difference_in_changes_between_members_as_percent_of_their_mean_size": 2.3}, "LAK against r²SCAN": {"on_each_member's_sign": {"agree": 3, "disagree": 0}, "on_each_pair's_order": {"agree": 2, "disagree": 0, "too_close_to_tell": 1}, "mean_difference": 0.028, "mean_absolute_difference_as_percent_of_the_mean_size": 4.6, "mean_absolute_difference_in_changes_between_members_as_percent_of_their_mean_size": 1.3}}}]}